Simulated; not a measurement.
{"formula": "YSc", "space_group": "C2/m", "property": "electric field gradients and quadrupole couplings", "method": {"name": "r²SCAN", "program": "dft", "known_error": "In our tests on 74 crystals, none a known magnet or with a U, 83 quadrupole couplings lay typically 10% from the measured ones, but small ones can be far off, and in four salts with nearly degenerate d orbitals Fe's Mössbauer splittings were mostly 1.6 to 3 times too large."}, "notes": ["The gradients are for atoms at rest. Vzz is the tensor's principal value of largest size. A coupling is the size of eQVzz/h, for the isotope's tabulated quadrupole moment Q (Stone, IAEA, INDC(NDS)-0833, 2021).", "The gradients are those of the magnetic state, whose order, uneven filling of the orbitals or slight distortion can give a site a gradient or an asymmetry that the structure's symmetry forbids. Where it makes a site's atoms differ, the largest is given. An NQR line leaves out the hyperfine field of that order, which would split it.", "The remaining notes are on the crystal's structure and ground state.", "r²SCAN can give a metal moments that are too large, or that the real one lacks, and can choose the wrong order."], "caution": "Some of these results are doubtful; see the notes after them.", "values": {"sites": {"Y": {"Vzz_1e21_V_per_m2": -2.36, "asymmetry": 0.24}, "Sc": {"Vzz_1e21_V_per_m2": 1.2, "asymmetry": 0.98, "isotope": "45Sc", "quadrupole_coupling_size_MHz": 6.4, "highest_NQR_line_MHz": 1.23}}}, "structure": {"cell": {"a": 12.41, "b": 3.527, "c": 5.937, "beta": 116.61}, "sites": [["Y", "4i", 0.1159, 0, 0.2977], ["Sc", "4i", 0.3629, 0, 0.1883]], "relaxed_in": "r²SCAN", "starting_structure": "a calculated one from the Alexandria database"}, "ground_state": {"method": "r²SCAN", "program": "dft", "energy_above_hull_meV_per_atom": 39, "magnetic_order": "antiferromagnetic", "kind_of_order_is_decided_in_this_method": false}, "notes_on_the_results": {"notes": ["At Y, a coarser mesh of k-points may change the gradient by up to a quarter, or by 0.04 × 10²¹ V/m² where it is small.", "Where the asymmetry is near 1, Vzz's sign and axis say little.", "The remaining notes are on the crystal's structure and ground state.", "Another structure of this formula, one from Alexandria in space group Pmma, lies 9 meV per atom below the crystal.", "The magnetic order is undecided, since the lowest states are too close to rank with confidence."]}, "run_times": {"this_property": ["r²SCAN single point with electric field gradients, 2 runs (8 atoms, spin-polarised): 42 s (800 k-points) and 2.2 min (1,800 k-points) on 16 vCPUs."]}}